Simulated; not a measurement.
{"material": "amorphous Sc₂Ti₂O₇ on monolayer MoS₂", "family": "amorphous insulators on monolayer channels", "design": {"channel": "MoS2", "host": "Ti", "guest": "Sc", "share": 0.5, "nitrogen": 0}, "what": "one periodic stack of amorphous Sc₂Ti₂O₇ and monolayer MoS₂, with two interfaces", "formula": "Mo12Sc22Ti22H8O81S24", "method": "A stack is periodic, with one perfect trigonal prismatic sheet of 12 formula units between the two faces of a film of the insulator. The film was melted and quenched alone by the learned potential PET-MAD, with every mass set to 25 u, and four hydrogens on each face, which extra anions balance (two H₂O in an oxide). Restraints kept it within 21 Å, the anions apart, and each hydrogen on an anion near its face. That potential, with D3's dispersion, laid the sheet on the film and set the stack's height. Then r²SCAN+rVV10 relaxed its atoms for up to about eight steps at Γ, and r²SCAN at one other k-point lined up the sheet and the film's middle by the potentials at their atoms. The insulator's edges are medians over 6 cells of the glass alone, which PET-MAD quenched and r²SCAN relaxed. They are from PBE0 with 1/ε∞ of exact exchange, in one snapshot of PET-MAD's zero-point and 300 K vibrations. The sheet is cut from the 2H crystal, as r²SCAN+rVV10 relaxes that. Its edges are the free sheet's in HSE06, each moved as spin–orbit coupling moves r²SCAN's. The code is our DFT code, but for the crystal, the spin–orbit shifts and the glass's ε∞, which are VASP's.", "check_against_measurements": {"summary": "This method failed its check, against 20 barriers for holes by photoemission on MoS₂ and WS₂ of one or more layers. A change of insulator was 1.31 eV off (root mean square), where 0.5 was allowed and predicting no change gives 1.28. The values were 1.0 eV off, and the worst, one each of TiO₂ and ZnO, 2.5 eV. Three changes of channel on silica were 0.95 eV off, against 0.57. Six conduction edges by internal photoemission were from 0.4 eV too low to 1.4 eV too high. These figures are from before hydrogen was tethered to the anions in the melt. The channel's gap, which the barrier for electrons subtracts, is unchecked, as are the density, the permittivity and the bonds.", "properties": {}}, "caveats": ["The barriers rest on the dipoles of the film's faces, which the potential and the assumed amount of hydrogen set, and the standard errors leave that out. The potential feels no long-range field, and nothing keeps a film unpolarised. So a stack's barriers are for the film's middle, between faces whose own can differ by 2 eV. An insulator that is grown on a sheet may meet it quite differently, and its screening of the sheet's gap isn't included.", "A stack has a gap if r²SCAN gives it over 0.3 eV at its one k-point. The others are averaged in, and the mean is unsound if they are the majority.", "By our own rule, a cell is partly crystallised if its cations' strongest Bragg peak is over half a perfect crystal's. Glassy ones have 0.15 to 0.4 of it, and some lie between.", "The hybrid's gaps of these glasses can miss those of real films by about 2 eV either way. Silica's is 9.9 eV against a measured 8.9 (Afanas'ev and Stesmans, 2000).", "The quick quench leaves defects in some films, such as molecules of water, or silicon with under four anions."], "against_photoemission": "This very pair wasn't compared. In the check's TiO₂ on monolayer MoS₂, the barrier for holes is within 0.1 eV of one group's measured value. In the check's TiO₂ on multilayer MoS₂, the barrier for holes is 2.49 eV above one group's measured value. Those two groups' measurements conflict by about 2.5 eV, once the calculated change with thickness is allowed for. This design may miss by another amount.", "this_stack": {"electron_barrier_ev": 1.208, "hole_barrier_ev": 1.789, "r2scan_gap_at_one_k_point_ev": 2.119}, "mean_of_all_stacks": {"electron_barrier_ev": 1.314, "hole_barrier_ev": 1.682, "percent_with_a_gap": 100.0}, "partly_crystallised": false, "strongest_bragg_peak_of_the_cations": 0.283, "closest_pair_across_without_hydrogen": {"atoms": "S–O", "angstrom": 2.85}, "hydrogens_on_no_anion": 0, "oxygens_with_two_or_more_hydrogens": 2, "quench_ps": 14.7, "structure_from_learned_potential": {"lattice_angstrom": [[11.0, 0.0, 0.0], [-5.5, 9.526, 0.0], [0.0, 0.0, 26.484]], "sites_fractional": [["Mo", 0.171, 0.6675, 0.0408], ["S", 0.8399, 0.3345, 0.9826], ["S", 0.838, 0.334, 0.0993], ["Mo", 0.336, 0.9998, 0.0411], ["S", 0.0042, 0.6678, 0.9822], ["S", 0.0046, 0.6682, 0.0996], ["Mo", 0.1701, 0.1666, 0.0409], ["S", 0.8377, 0.8343, 0.9822], ["S", 0.838, 0.8353, 0.0996], ["Mo", 0.337, 0.5, 0.0409], ["S", 0.0045, 0.1673, 0.982], ["S", 0.0039, 0.1669, 0.0996], ["Mo", 0.5039, 0.8344, 0.0405], ["S", 0.1707, 0.5002, 0.9822], ["S", 0.1707, 0.5008, 0.0996], ["Mo", 0.5035, 0.3332, 0.0412], ["S", 0.1704, 0.0006, 0.9822], ["S", 0.17, 0.0005, 0.0997], ["Mo", 0.6719, 0.6691, 0.0411], ["S", 0.3374, 0.3331, 0.9823], ["S", 0.3368, 0.3336, 0.0997], ["Mo", 0.8377, 0.0006, 0.0406], ["S", 0.5041, 0.6671, 0.9823], ["S", 0.5046, 0.6679, 0.099], ["Mo", 0.6707, 0.1666, 0.0406], ["S", 0.3371, 0.8344, 0.9818], ["S", 0.3373, 0.8345, 0.0994], ["Mo", 0.8385, 0.5012, 0.0409], ["S", 0.5023, 0.1654, 0.983], ["S", 0.5041, 0.1667, 0.0997], ["Mo", 0.0039, 0.8345, 0.0409], ["S", 0.6711, 0.5024, 0.9835], ["S", 0.6714, 0.5014, 0.0996], ["Mo", 0.0054, 0.3335, 0.041], ["S", 0.671, 0.0008, 0.9818], ["S", 0.6709, 0.0008, 0.0993], ["O", 0.5737, 0.482, 0.4041], ["O", 0.2875, 0.0785, 0.7692], ["O", 0.4785, 0.9534, 0.5756], ["Sc", 0.1221, 0.5568, 0.5639], ["O", 0.4471, 0.1528, 0.8487], ["Sc", 0.9933, 0.1153, 0.7008], ["O", 0.4369, 0.8765, 0.8494], ["O", 0.5151, 0.549, 0.4903], ["O", 0.4187, 0.6439, 0.4103], ["Sc", 0.1346, 0.1477, 0.5877], ["O", 0.9405, 0.7196, 0.5463], ["O", 0.6304, 0.7974, 0.8618], ["O", 0.4986, 0.7522, 0.3017], ["O", 0.5803, 0.8336, 0.6362], ["O", 0.3176, 0.3388, 0.5774], ["O", 0.725, 0.6511, 0.727], ["Ti", 0.3286, 0.7354, 0.4557], ["O", 0.7263, 0.7763, 0.3621], ["Ti", 0.9548, 0.2368, 0.5129], ["Ti", 0.3814, 0.7826, 0.619], ["Sc", 0.148, 0.17, 0.4415], ["Ti", 0.3435, 0.9882, 0.548], ["Sc", 0.9208, 0.8909, 0.5177], ["O", 0.1094, 0.531, 0.3759], ["Ti", 0.0471, 0.8107, 0.6016], ["O", 0.3444, 0.5091, 0.7861], ["O", 0.2742, 0.8016, 0.3998], ["Ti", 0.0299, 0.558, 0.6814], ["O", 0.1952, 0.5689, 0.6443], ["O", 0.8067, 0.1444, 0.8606], ["Ti", 0.3355, 0.6739, 0.2684], ["Ti", 0.1553, 0.4077, 0.3465], ["O", 0.0551, 0.3423, 0.5729], ["O", 0.084, 0.7681, 0.6704], ["O", 0.4588, 0.9978, 0.7553], ["Sc", 0.911, 0.8545, 0.3968], ["O", 0.8078, 0.0604, 0.4715], ["O", 0.1731, 0.6017, 0.485], ["O", 0.0619, 0.9433, 0.4586], ["O", 0.5983, 0.1036, 0.4741], ["O", 0.538, 0.3176, 0.7036], ["Ti", 0.714, 0.1061, 0.4238], ["O", 0.3971, 0.5011, 0.6761], ["O", 0.9769, 0.3539, 0.688], ["Sc", 0.4185, 0.6975, 0.8219], ["O", 0.3717, 0.8419, 0.6795], ["O", 0.8511, 0.7019, 0.6358], ["O", 0.5304, 0.7644, 0.7571], ["O", 0.6756, 0.4444, 0.5089], ["O", 0.8559, 0.4915, 0.7125], ["O", 0.3585, 0.693, 0.2011], ["Sc", 0.8043, 0.2825, 0.735], ["O", 0.2884, 0.1064, 0.4104], ["Sc", 0.8604, 0.2829, 0.6194], ["O", 0.7867, 0.0817, 0.7493], ["O", 0.2485, 0.4915, 0.2898], ["O", 0.0749, 0.835, 0.3715], ["Ti", 0.2123, 0.9341, 0.426], ["Sc", 0.1458, 0.4305, 0.7691], ["O", 0.8674, 0.0985, 0.6354], ["O", 0.6926, 0.3128, 0.7895], ["O", 0.0771, 0.2124, 0.7668], ["O", 0.4832, 0.7893, 0.4966], ["O", 0.3032, 0.9041, 0.4864], ["O", 0.6147, 0.9562, 0.3823], ["O", 0.9237, 0.9755, 0.8212], ["Sc", 0.5155, 0.5732, 0.7392], ["O", 0.3349, 0.3137, 0.4761], ["Ti", 0.4577, 0.3705, 0.5326], ["Ti", 0.3773, 0.978, 0.8191], ["O", 0.1834, 0.9901, 0.569], ["O", 0.729, 0.8582, 0.5528], ["Sc", 0.9714, 0.4516, 0.4389], ["O", 0.04, 0.1187, 0.5197], ["Sc", 0.5771, 0.9298, 0.7152], ["Sc", 0.7728, 0.544, 0.5854], ["Ti", 0.7821, 0.9141, 0.6259], ["Sc", 0.2743, 0.959, 0.7042], ["O", 0.6847, 0.3293, 0.6012], ["Ti", 0.5691, 0.7793, 0.3652], ["Ti", 0.1142, 0.6984, 0.3458], ["O", 0.4528, 0.1915, 0.5393], ["O", 0.1977, 0.6024, 0.8333], ["Ti", 0.8974, 0.1244, 0.8075], ["Ti", 0.551, 0.2227, 0.6533], ["O", 0.9902, 0.0613, 0.3873], ["Sc", 0.8114, 0.3289, 0.8521], ["O", 0.153, 0.2503, 0.6539], ["Ti", 0.0839, 0.6614, 0.8084], ["O", 0.2545, 0.3526, 0.3875], ["O", 0.1794, 0.8536, 0.8265], ["O", 0.3709, 0.0806, 0.6467], ["O", 0.5646, 0.4653, 0.7921], ["O", 0.9872, 0.2573, 0.3291], ["O", 0.8691, 0.5648, 0.4273], ["Ti", 0.7198, 0.5637, 0.4523], ["Sc", 0.6745, 0.264, 0.5247], ["O", 0.2286, 0.7456, 0.2922], ["O", 0.1252, 0.607, 0.7437], ["Sc", 0.6396, 0.9739, 0.5233], ["Ti", 0.9001, 0.7744, 0.702], ["Sc", 0.0786, 0.9577, 0.7899], ["Ti", 0.4171, 0.4687, 0.4284], ["O", 0.6582, 0.3193, 0.8958], ["O", 0.6708, 0.1617, 0.6756], ["O", 0.9476, 0.3352, 0.7961], ["O", 0.7704, 0.159, 0.5571], ["O", 0.2168, 0.7804, 0.5831], ["O", 0.9106, 0.5481, 0.8357], ["O", 0.7925, 0.7537, 0.4619], ["O", 0.0655, 0.971, 0.7126], ["Ti", 0.2689, 0.4403, 0.6311], ["Sc", 0.4863, 0.2649, 0.7785], ["O", 0.3513, 0.6108, 0.5786], ["Sc", 0.5401, 0.6706, 0.5486], ["O", 0.8194, 0.278, 0.3999], ["O", 0.8916, 0.3805, 0.5071], ["O", 0.9449, 0.592, 0.3163], ["O", 0.9527, 0.5168, 0.6095], ["O", 0.0541, 0.3115, 0.4568], ["O", 0.9661, 0.9407, 0.6005], ["O", 0.8209, 0.8954, 0.6913], ["O", 0.5806, 0.5277, 0.5803], ["Sc", 0.7723, 0.5372, 0.7759], ["O", 0.9664, 0.7441, 0.767], ["H", 0.9087, 0.2592, 0.3463], ["H", 0.4267, 0.6906, 0.1789], ["H", 0.8568, 0.5261, 0.3315], ["H", 0.9778, 0.1146, 0.3601], ["H", 0.6446, 0.3952, 0.9063], ["H", 0.6367, 0.8848, 0.873], ["H", 0.5308, 0.2139, 0.873], ["H", 0.7217, 0.8291, 0.846]]}, "structure_after_r2scan": {"lattice_angstrom": [[11.0, 0.0, 0.0], [-5.5, 9.526, 0.0], [0.0, 0.0, 26.484]], "sites_fractional": [["Mo", 0.1551, 0.6657, 0.0335], ["S", 0.8244, 0.3332, 0.9742], ["S", 0.8222, 0.3327, 0.0919], ["Mo", 0.3211, 0.9984, 0.0341], ["S", 0.9892, 0.6665, 0.9742], ["S", 0.9883, 0.6657, 0.0922], ["Mo", 0.1553, 0.1657, 0.0334], ["S", 0.8221, 0.8328, 0.9743], ["S", 0.8224, 0.8337, 0.0924], ["Mo", 0.3213, 0.4986, 0.0336], ["S", 0.9893, 0.1658, 0.9742], ["S", 0.9885, 0.1656, 0.0923], ["Mo", 0.4877, 0.833, 0.0335], ["S", 0.1556, 0.4992, 0.9743], ["S", 0.155, 0.4989, 0.0925], ["Mo", 0.4886, 0.3326, 0.0337], ["S", 0.1555, 0.9991, 0.9744], ["S", 0.1543, 0.9989, 0.0926], ["Mo", 0.6557, 0.6672, 0.0337], ["S", 0.3222, 0.3324, 0.9744], ["S", 0.3216, 0.3321, 0.0925], ["Mo", 0.8219, 0.9995, 0.0331], ["S", 0.4873, 0.6656, 0.9747], ["S", 0.4884, 0.6662, 0.0922], ["Mo", 0.6552, 0.1658, 0.033], ["S", 0.321, 0.8326, 0.9746], ["S", 0.321, 0.8319, 0.0928], ["Mo", 0.8224, 0.4998, 0.033], ["S", 0.4861, 0.1638, 0.9755], ["S", 0.4892, 0.1659, 0.0926], ["Mo", 0.9884, 0.8326, 0.0334], ["S", 0.6551, 0.5017, 0.9753], ["S", 0.6561, 0.4999, 0.0924], ["Mo", 0.9895, 0.3324, 0.0334], ["S", 0.6542, 0.9985, 0.9742], ["S", 0.6553, 0.9997, 0.0922], ["O", 0.5837, 0.4884, 0.4078], ["O", 0.2854, 0.065, 0.7669], ["O", 0.4878, 0.9642, 0.577], ["Sc", 0.1253, 0.5548, 0.5659], ["O", 0.4454, 0.1469, 0.8486], ["Sc", 0.9877, 0.1187, 0.704], ["O", 0.434, 0.8718, 0.8537], ["O", 0.5207, 0.5539, 0.4948], ["O", 0.4315, 0.652, 0.4132], ["Sc", 0.1362, 0.1482, 0.5911], ["O", 0.9478, 0.7185, 0.55], ["O", 0.6325, 0.7951, 0.8656], ["O", 0.5077, 0.7579, 0.3024], ["O", 0.5828, 0.8176, 0.6217], ["O", 0.3201, 0.3384, 0.5807], ["O", 0.7205, 0.6494, 0.7305], ["Ti", 0.3359, 0.7394, 0.4588], ["O", 0.7338, 0.7826, 0.3645], ["Ti", 0.9607, 0.2364, 0.5147], ["Ti", 0.3932, 0.7888, 0.6164], ["Sc", 0.1574, 0.1747, 0.4433], ["Ti", 0.3487, 0.993, 0.5498], ["Sc", 0.9355, 0.8903, 0.5194], ["O", 0.1216, 0.5343, 0.3789], ["Ti", 0.0559, 0.8116, 0.6052], ["O", 0.3435, 0.5077, 0.7908], ["O", 0.2813, 0.8029, 0.4018], ["Ti", 0.0332, 0.5568, 0.6839], ["O", 0.1892, 0.5572, 0.6485], ["O", 0.8055, 0.1451, 0.8642], ["Ti", 0.3438, 0.6763, 0.2693], ["Ti", 0.1672, 0.4133, 0.3486], ["O", 0.0597, 0.3411, 0.5757], ["O", 0.0949, 0.7712, 0.6732], ["O", 0.464, 0.9918, 0.7585], ["Sc", 0.921, 0.8598, 0.3973], ["O", 0.8152, 0.0658, 0.4717], ["O", 0.181, 0.6044, 0.4876], ["O", 0.0735, 0.9499, 0.4594], ["O", 0.6051, 0.1063, 0.4759], ["O", 0.546, 0.3052, 0.704], ["Ti", 0.721, 0.1118, 0.4249], ["O", 0.4, 0.5028, 0.679], ["O", 0.9743, 0.3479, 0.6913], ["Sc", 0.4173, 0.6929, 0.8277], ["O", 0.3939, 0.8394, 0.6799], ["O", 0.8575, 0.7012, 0.6395], ["O", 0.5323, 0.7616, 0.7633], ["O", 0.6835, 0.4483, 0.5121], ["O", 0.8567, 0.4878, 0.715], ["O", 0.3615, 0.6901, 0.2017], ["Sc", 0.8014, 0.2799, 0.737], ["O", 0.3007, 0.1117, 0.4119], ["Sc", 0.8658, 0.2818, 0.6211], ["O", 0.7896, 0.0811, 0.7525], ["O", 0.2622, 0.4958, 0.292], ["O", 0.085, 0.8395, 0.3726], ["Ti", 0.2225, 0.9391, 0.4268], ["Sc", 0.1448, 0.4322, 0.7742], ["O", 0.8739, 0.0989, 0.6352], ["O", 0.6906, 0.3079, 0.7915], ["O", 0.077, 0.2173, 0.7701], ["O", 0.4859, 0.7904, 0.5021], ["O", 0.3108, 0.9077, 0.4882], ["O", 0.6177, 0.959, 0.3847], ["O", 0.928, 0.9798, 0.8249], ["Sc", 0.511, 0.5696, 0.7434], ["O", 0.3424, 0.3177, 0.4788], ["Ti", 0.4626, 0.3749, 0.536], ["Ti", 0.3755, 0.9723, 0.8221], ["O", 0.1839, 0.9889, 0.5693], ["O", 0.7472, 0.8615, 0.55], ["Sc", 0.9816, 0.4544, 0.4412], ["O", 0.0448, 0.1186, 0.5224], ["Sc", 0.5878, 0.9291, 0.7223], ["Sc", 0.7786, 0.5432, 0.5888], ["Ti", 0.7892, 0.9139, 0.6245], ["Sc", 0.2873, 0.9441, 0.7061], ["O", 0.693, 0.3269, 0.6032], ["Ti", 0.576, 0.7845, 0.3663], ["Ti", 0.1259, 0.7016, 0.3478], ["O", 0.4596, 0.1954, 0.5424], ["O", 0.1931, 0.5972, 0.8364], ["Ti", 0.9001, 0.127, 0.8116], ["Ti", 0.554, 0.2114, 0.6528], ["O", 0.0025, 0.0674, 0.3886], ["Sc", 0.8081, 0.3276, 0.8548], ["O", 0.1539, 0.2485, 0.6575], ["Ti", 0.0806, 0.6587, 0.8117], ["O", 0.2648, 0.3593, 0.3909], ["O", 0.1768, 0.8499, 0.8293], ["O", 0.3712, 0.0684, 0.6479], ["O", 0.5589, 0.454, 0.7923], ["O", 0.9987, 0.263, 0.3305], ["O", 0.878, 0.5647, 0.4292], ["Ti", 0.7309, 0.5668, 0.4549], ["Sc", 0.6821, 0.2667, 0.526], ["O", 0.239, 0.7499, 0.294], ["O", 0.1263, 0.6081, 0.7469], ["Sc", 0.6489, 0.9747, 0.5241], ["Ti", 0.8926, 0.775, 0.7053], ["Sc", 0.0772, 0.9534, 0.7917], ["Ti", 0.4278, 0.4767, 0.4324], ["O", 0.6413, 0.33, 0.8914], ["O", 0.6732, 0.1519, 0.6766], ["O", 0.9427, 0.3348, 0.7994], ["O", 0.7775, 0.1607, 0.5576], ["O", 0.2247, 0.7825, 0.585], ["O", 0.9052, 0.5449, 0.8376], ["O", 0.8073, 0.7566, 0.463], ["O", 0.0428, 0.9676, 0.7171], ["Ti", 0.2686, 0.4379, 0.6347], ["Sc", 0.4834, 0.2531, 0.7783], ["O", 0.347, 0.6084, 0.5812], ["Sc", 0.548, 0.6757, 0.5556], ["O", 0.8294, 0.2839, 0.4018], ["O", 0.9016, 0.3854, 0.51], ["O", 0.955, 0.5913, 0.3197], ["O", 0.9575, 0.5181, 0.6125], ["O", 0.0623, 0.3136, 0.4593], ["O", 0.9736, 0.9401, 0.6052], ["O", 0.7982, 0.887, 0.6913], ["O", 0.5863, 0.5277, 0.5842], ["Sc", 0.7693, 0.532, 0.7771], ["O", 0.9633, 0.7413, 0.7687], ["H", 0.92, 0.2662, 0.3469], ["H", 0.4266, 0.6877, 0.1779], ["H", 0.8666, 0.5322, 0.3362], ["H", 0.991, 0.1227, 0.3618], ["H", 0.6235, 0.4069, 0.8878], ["H", 0.6402, 0.8813, 0.8789], ["H", 0.5369, 0.2305, 0.8735], ["H", 0.7231, 0.827, 0.8491]]}, "definitions": "The barrier for holes is the channel's valence edge less the insulator's, and that for electrons is the insulator's conduction edge less the channel's. By our own rule, the glass's valence edge passes over one filled level for every 20 anions, which in oxides usually puts it 0.2 to 0.7 eV under the highest, and with nitrogen can put it further. Its conduction edge passes over up to as many empty levels that are spread over fewer than ten atoms.", "run_times": ["r²SCAN and HSE06 on the channel in our DFT code, 2 runs (3 to 12 atoms): 8 to 30 s each on 16 vCPUs (AMD EPYC, Intel Xeon).", "melt, quench and vibrations of the glass with PET-MAD, 6 runs (110 atoms): 2,311 to 3,301 s each on 4 vCPUs (AMD EPYC).", "r²SCAN relaxation of the glass in our DFT code, 6 runs (110 atoms): 186 to 826 s each on 16 vCPUs (AMD EPYC, Intel Xeon).", "levels of the glass in our DFT code, once with HSE06 and twice with dielectric-dependent PBE0, 6 runs (110 atoms): 238 to 871 s each on 16 vCPUs (AMD EPYC, Intel Xeon).", "melt and quench of the film with PET-MAD, 16 runs (133 atoms): 945 to 2,440 s each on 4 vCPUs (AMD EPYC, Intel Xeon).", "relaxation of the sheet on the film with PET-MAD and D3, 16 runs (169 atoms): 344 to 1,598 s each on 4 vCPUs (AMD EPYC, Intel Xeon).", "r²SCAN+rVV10 relaxation of the stack in our DFT code, 16 runs (169 atoms): 71 to 302 s each on 16 vCPUs (AMD EPYC, Intel Xeon)."]}